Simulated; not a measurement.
{"material": "amorphous Si₁O₁.₄₅N₀.₃₆ on Si", "family": "amorphous insulators on silicon, germanium and other cubic channels", "design": {"channel": "Si", "host": "Si", "guest": null, "share": 0.3, "nitrogen": 0.2}, "what": "one periodic stack of amorphous Si₁O₁.₄₅N₀.₃₆ and Si(001), with two interfaces", "formula": "N20O80Si135", "method": "A stack is periodic, with two abrupt interfaces on Si(001), and has no native oxide, interlayer, hydrogen or fixed charge. The insulator has just enough extra anions to take the electrons of the faces' cut bonds. The insulator was melted and quenched between the faces by the learned potential PET-MAD, with every mass set to 25 u, under restraints that keep the channel whole, its back bonds free of anions, the anions apart and the film unpolarised. Then r²SCAN relaxed it for up to about eight steps at one k-point, with the channel's inner planes held, and lined up the two sides by the potentials at their atoms. The insulator's edges are medians over 6 cells of the glass alone, which PET-MAD quenched and r²SCAN relaxed. They are from PBE0 with 1/ε∞ of exact exchange, in one snapshot of PET-MAD's zero-point and 300 K vibrations. The channel's edges are HSE06's at r²SCAN's lattice, with the valence edge raised as spin–orbit coupling raises r²SCAN's. The code is our DFT code, but for the channel's lattice and spin–orbit shift and the glass's ε∞, which are VASP's.", "check_against_measurements": {"summary": "This method failed its check, against internal photoemission from one group on 12 channels and photoemission from seven groups on silicon. Between channels, a change in the insulator's conduction edge over the channel's valence edge was 0.68 eV off (root mean square), where 0.5 was allowed and predicting no change gives 0.70. A change of insulator was 0.69 eV off for electrons, against 0.64, and 0.87 for holes, against 0.92. Without silica, both were about twice as far off as predicting no change. Against internal photoemission, the conduction edges of insulators other than silica lay 0.5 eV too low on silicon, on average, and 0.5 eV too high on germanium. Barriers for holes were 0.7 eV too high on average, and Al₂O₃'s and HfO₂'s on silicon 0.9 to 2.3 eV too high. Nine of the alloy channels weren't compared, SiGe among them. The channel's gap, which the barrier for electrons subtracts, is unchecked, as are the density, the permittivity and the bonds.", "properties": {}}, "caveats": ["The potential feels no long-range field, and it sets where the ions near the interface end up, and so the interface's dipole. Melting eight pairs again in r²SCAN moved their mean barriers by up to 0.7 eV, and the standard errors leave that out.", "A stack has a gap if r²SCAN gives it over 0.3 eV at its one k-point. The others are averaged in, and the mean is unsound if they are the majority.", "By our own rule, a cell is partly crystallised if its cations' strongest Bragg peak is over half a perfect crystal's. Glassy ones have 0.15 to 0.4 of it, and some lie between.", "The hybrid's gaps of these glasses can miss those of real films by about 2 eV either way. Silica's is 9.9 eV against a measured 8.9 (Afanas'ev and Stesmans, 2000)."], "against_photoemission": "This very pair wasn't compared. In the check's SiO₂ on Si, the insulator's conduction edge over the channel's valence edge is 0.11 eV below the median of 3 series of measurements (whose values span 0.2 eV), and the barrier for holes is 1.13 eV above the median of 5 series of measurements (whose values span 0.5 eV). Nitrogen moves the valence edge, and this design may miss by another amount.", "this_stack": {"electron_barrier_ev": 3.345, "hole_barrier_ev": 2.933, "r2scan_gap_at_one_k_point_ev": 0.414}, "mean_of_all_stacks": {"electron_barrier_ev": null, "hole_barrier_ev": null, "percent_with_a_gap": 30.0}, "partly_crystallised": false, "strongest_bragg_peak_of_the_cations": 0.243, "mean_atom_of_the_channel_faces": {"bonds_to_insulator_anions": 1.812, "bonds_to_insulator_cations": 0.0, "bonds_along_the_face": 0.125, "share_with_under_four_bonds": 0.188}, "largest_force_left_ev_angstrom": 0.118, "quench_ps": 13.8, "structure_from_learned_potential": {"lattice_angstrom": [[10.88, 0.0, 0.0], [0.0, 10.88, 0.0], [0.0, 0.0, 32.074]], "sites_fractional": [["Si", 0.0296, 0.0157, 0.4192], ["Si", 0.2277, 0.2226, 0.411], ["Si", 0.0133, 0.5253, 0.4195], ["Si", 0.2287, 0.7277, 0.4106], ["Si", 0.5268, 0.0699, 0.4338], ["Si", 0.7112, 0.2126, 0.4283], ["Si", 0.5131, 0.5357, 0.4275], ["Si", 0.7253, 0.7326, 0.4308], ["Si", 0.112, 0.3729, 0.3782], ["Si", 0.3839, 0.1187, 0.3782], ["Si", 0.1252, 0.8793, 0.374], ["Si", 0.3826, 0.622, 0.3764], ["Si", 0.6188, 0.3758, 0.3877], ["Si", 0.8663, 0.1208, 0.3843], ["Si", 0.6188, 0.8876, 0.3915], ["Si", 0.8615, 0.632, 0.3824], ["Si", 0.9885, 0.2443, 0.3388], ["Si", 0.2564, 0.0, 0.336], ["Si", 0.9934, 0.7475, 0.3381], ["Si", 0.2486, 0.4958, 0.3381], ["Si", 0.5038, 0.255, 0.3396], ["Si", 0.7448, 0.9953, 0.3417], ["Si", 0.5059, 0.7604, 0.3408], ["Si", 0.7457, 0.4959, 0.3414], ["Si", 0.125, 0.125, 0.2968], ["Si", 0.375, 0.375, 0.2968], ["Si", 0.125, 0.625, 0.2968], ["Si", 0.375, 0.875, 0.2968], ["Si", 0.625, 0.125, 0.2968], ["Si", 0.875, 0.375, 0.2968], ["Si", 0.625, 0.625, 0.2968], ["Si", 0.875, 0.875, 0.2968], ["Si", 0.0, 0.0, 0.2544], ["Si", 0.25, 0.25, 0.2544], ["Si", 0.0, 0.5, 0.2544], ["Si", 0.25, 0.75, 0.2544], ["Si", 0.5, 0.0, 0.2544], ["Si", 0.75, 0.25, 0.2544], ["Si", 0.5, 0.5, 0.2544], ["Si", 0.75, 0.75, 0.2544], ["Si", 0.125, 0.375, 0.212], ["Si", 0.375, 0.125, 0.212], ["Si", 0.125, 0.875, 0.212], ["Si", 0.375, 0.625, 0.212], ["Si", 0.625, 0.375, 0.212], ["Si", 0.875, 0.125, 0.212], ["Si", 0.625, 0.875, 0.212], ["Si", 0.875, 0.625, 0.212], ["Si", 0.0, 0.25, 0.1696], ["Si", 0.25, 0.0, 0.1696], ["Si", 0.0, 0.75, 0.1696], ["Si", 0.25, 0.5, 0.1696], ["Si", 0.5, 0.25, 0.1696], ["Si", 0.75, 0.0, 0.1696], ["Si", 0.5, 0.75, 0.1696], ["Si", 0.75, 0.5, 0.1696], ["Si", 0.125, 0.125, 0.1272], ["Si", 0.375, 0.375, 0.1272], ["Si", 0.125, 0.625, 0.1272], ["Si", 0.375, 0.875, 0.1272], ["Si", 0.625, 0.125, 0.1272], ["Si", 0.875, 0.375, 0.1272], ["Si", 0.625, 0.625, 0.1272], ["Si", 0.875, 0.875, 0.1272], ["Si", 0.9926, 0.0101, 0.0798], ["Si", 0.2549, 0.2469, 0.0811], ["Si", 0.0173, 0.4857, 0.0874], ["Si", 0.2405, 0.7611, 0.0881], ["Si", 0.5031, 0.9989, 0.0855], ["Si", 0.7453, 0.2536, 0.0821], ["Si", 0.4971, 0.4972, 0.0855], ["Si", 0.7627, 0.7368, 0.0824], ["Si", 0.1324, 0.3762, 0.0371], ["Si", 0.3886, 0.1238, 0.0391], ["Si", 0.1314, 0.8849, 0.0407], ["Si", 0.3647, 0.6308, 0.0514], ["Si", 0.6158, 0.3769, 0.0385], ["Si", 0.8596, 0.1368, 0.032], ["Si", 0.634, 0.8764, 0.0447], ["Si", 0.9064, 0.5943, 0.0398], ["Si", 0.9463, 0.3301, 0.9997], ["Si", 0.2857, 0.9792, 0.997], ["Si", 0.0389, 0.7265, 0.0038], ["Si", 0.2484, 0.5314, 0.001], ["Si", 0.5456, 0.2025, 0.994], ["Si", 0.6994, 0.0153, 0.9921], ["Si", 0.476, 0.7686, 0.0127], ["Si", 0.7171, 0.5132, 0.9898], ["O", 0.1634, 0.0729, 0.8794], ["N", 0.9968, 0.1669, 0.5127], ["Si", 0.8305, 0.3995, 0.783], ["Si", 0.7471, 0.1179, 0.5969], ["Si", 0.1715, 0.6382, 0.5816], ["N", 0.6468, 0.9932, 0.5933], ["O", 0.7472, 0.8688, 0.7015], ["Si", 0.0566, 0.3846, 0.5896], ["O", 0.6599, 0.6391, 0.6931], ["Si", 0.9215, 0.2209, 0.653], ["O", 0.6496, 0.0986, 0.9061], ["O", 0.3435, 0.6558, 0.7076], ["O", 0.9486, 0.8591, 0.5343], ["Si", 0.3456, 0.0131, 0.6764], ["N", 0.9908, 0.3919, 0.7899], ["O", 0.7457, 0.6642, 0.9833], ["N", 0.5525, 0.9261, 0.8535], ["O", 0.3279, 0.9744, 0.8083], ["Si", 0.0229, 0.0152, 0.7786], ["N", 0.9233, 0.745, 0.745], ["Si", 0.0043, 0.7453, 0.7919], ["O", 0.2669, 0.0135, 0.948], ["Si", 0.8228, 0.8706, 0.7446], ["O", 0.4297, 0.8778, 0.5862], ["Si", 0.8069, 0.7732, 0.9551], ["Si", 0.2774, 0.32, 0.7686], ["N", 0.2478, 0.473, 0.7715], ["N", 0.8665, 0.4714, 0.0027], ["N", 0.3619, 0.4722, 0.9662], ["O", 0.0406, 0.5217, 0.7208], ["O", 0.0969, 0.7666, 0.592], ["N", 0.4074, 0.1132, 0.8779], ["O", 0.9004, 0.9979, 0.7505], ["O", 0.0359, 0.3108, 0.8701], ["O", 0.8502, 0.7136, 0.9106], ["O", 0.5871, 0.2809, 0.8603], ["O", 0.9938, 0.504, 0.4691], ["Si", 0.5301, 0.1013, 0.6067], ["O", 0.0011, 0.4359, 0.5454], ["Si", 0.0734, 0.2896, 0.822], ["Si", 0.0804, 0.8802, 0.5583], ["O", 0.0006, 0.0986, 0.8222], ["N", 0.1581, 0.6252, 0.5267], ["Si", 0.6642, 0.2659, 0.6736], ["O", 0.1077, 0.7237, 0.6859], ["O", 0.3703, 0.3853, 0.8888], ["Si", 0.3399, 0.3793, 0.4814], ["O", 0.7671, 0.1787, 0.5517], ["O", 0.3177, 0.6576, 0.593], ["Si", 0.7515, 0.5233, 0.6942], ["O", 0.1363, 0.263, 0.5783], ["O", 0.3695, 0.693, 0.788], ["O", 0.5749, 0.7205, 0.5775], ["O", 0.4189, 0.3003, 0.5139], ["Si", 0.2591, 0.6021, 0.802], ["O", 0.8753, 0.5958, 0.6752], ["O", 0.2418, 0.8436, 0.7436], ["N", 0.3888, 0.0439, 0.7277], ["O", 0.4187, 0.4951, 0.4653], ["O", 0.5243, 0.7939, 0.7305], ["Si", 0.8858, 0.897, 0.4904], ["O", 0.0035, 0.896, 0.8808], ["O", 0.0226, 0.1823, 0.6859], ["O", 0.3846, 0.8691, 0.9921], ["O", 0.1332, 0.1199, 0.4298], ["N", 0.1109, 0.6378, 0.7907], ["Si", 0.6611, 0.8418, 0.8261], ["O", 0.2017, 0.4082, 0.4957], ["O", 0.4638, 0.6037, 0.9017], ["Si", 0.7179, 0.3322, 0.8446], ["O", 0.2657, 0.7676, 0.4569], ["O", 0.9152, 0.7171, 0.8315], ["Si", 0.2789, 0.9796, 0.7604], ["Si", 0.2458, 0.7693, 0.6996], ["O", 0.5241, 0.1006, 0.794], ["Si", 0.8476, 0.1569, 0.509], ["Si", 0.3974, 0.5165, 0.8681], ["Si", 0.2496, 0.7406, 0.5056], ["O", 0.7891, 0.2643, 0.8043], ["N", 0.6219, 0.6292, 0.4421], ["N", 0.7175, 0.908, 0.9472], ["Si", 0.6016, 0.5602, 0.8065], ["O", 0.8072, 0.2414, 0.684], ["O", 0.129, 0.5113, 0.6047], ["Si", 0.0861, 0.4945, 0.5089], ["O", 0.1931, 0.8645, 0.5252], ["Si", 0.8907, 0.8007, 0.8721], ["Si", 0.0228, 0.0405, 0.8713], ["Si", 0.9855, 0.6517, 0.7047], ["Si", 0.1517, 0.1594, 0.7073], ["O", 0.8003, 0.0174, 0.493], ["Si", 0.5346, 0.1909, 0.8971], ["O", 0.0567, 0.8834, 0.7993], ["O", 0.7769, 0.2436, 0.4728], ["N", 0.4925, 0.2515, 0.9447], ["O", 0.2728, 0.5799, 0.8517], ["O", 0.9965, 0.9244, 0.4572], ["Si", 0.4903, 0.5604, 0.9487], ["O", 0.9283, 0.119, 0.8998], ["O", 0.5482, 0.5682, 0.7585], ["O", 0.3039, 0.8707, 0.668], ["O", 0.4626, 0.0772, 0.481], ["O", 0.5735, 0.8247, 0.6504], ["N", 0.7259, 0.4703, 0.8171], ["Si", 0.6275, 0.7825, 0.6938], ["O", 0.9585, 0.3425, 0.6254], ["O", 0.1249, 0.6232, 0.4172], ["Si", 0.1129, 0.1466, 0.545], ["N", 0.2118, 0.254, 0.8096], ["O", 0.146, 0.6341, 0.9818], ["Si", 0.3607, 0.3393, 0.9367], ["N", 0.6365, 0.2057, 0.6246], ["O", 0.3238, 0.288, 0.4421], ["O", 0.7973, 0.4587, 0.738], ["N", 0.7685, 0.8891, 0.8619], ["O", 0.2098, 0.2865, 0.7234], ["O", 0.803, 0.3279, 0.8864], ["O", 0.8046, 0.7865, 0.4702], ["O", 0.7195, 0.8724, 0.7808], ["O", 0.6251, 0.698, 0.8237], ["Si", 0.5746, 0.8576, 0.6016], ["O", 0.2271, 0.0989, 0.669], ["Si", 0.4467, 0.6725, 0.745], ["Si", 0.2755, 0.1095, 0.9093], ["O", 0.3915, 0.7225, 0.5204], ["O", 0.4486, 0.0584, 0.6452], ["Si", 0.9298, 0.2688, 0.9027], ["O", 0.6678, 0.4176, 0.6717], ["O", 0.2489, 0.2412, 0.9341], ["O", 0.9409, 0.8069, 0.9752], ["O", 0.4528, 0.1301, 0.5656], ["O", 0.248, 0.1292, 0.5209], ["Si", 0.6671, 0.9539, 0.8958], ["Si", 0.4491, 0.0294, 0.8327], ["N", 0.1434, 0.0607, 0.7497], ["O", 0.4201, 0.2862, 0.76], ["O", 0.6231, 0.4873, 0.95], ["O", 0.4881, 0.4948, 0.83], ["Si", 0.486, 0.1573, 0.7478], ["O", 0.5124, 0.6851, 0.9729], ["O", 0.878, 0.112, 0.621], ["Si", 0.0921, 0.4963, 0.7665], ["Si", 0.4246, 0.7357, 0.569], ["Si", 0.3942, 0.1529, 0.5202], ["O", 0.0958, 0.0198, 0.5742], ["O", 0.5854, 0.2, 0.7117], ["O", 0.9612, 0.3094, 0.9494]]}, "structure_after_r2scan": {"lattice_angstrom": [[10.88, 0.0, 0.0], [0.0, 10.88, 0.0], [0.0, 0.0, 32.074]], "sites_fractional": [["Si", 0.0312, 0.0168, 0.4214], ["Si", 0.2305, 0.2206, 0.4125], ["Si", 0.0171, 0.5256, 0.4223], ["Si", 0.2311, 0.7276, 0.4132], ["Si", 0.5287, 0.0698, 0.4353], ["Si", 0.7124, 0.2089, 0.4305], ["Si", 0.512, 0.5341, 0.4282], ["Si", 0.7296, 0.7318, 0.4319], ["Si", 0.1144, 0.3731, 0.3798], ["Si", 0.3867, 0.116, 0.3784], ["Si", 0.1262, 0.8782, 0.3759], ["Si", 0.3812, 0.6228, 0.3767], ["Si", 0.6229, 0.373, 0.3884], ["Si", 0.8676, 0.1214, 0.3851], ["Si", 0.6176, 0.8878, 0.3912], ["Si", 0.8662, 0.6294, 0.3831], ["Si", 0.9901, 0.2456, 0.3399], ["Si", 0.2559, 0.9989, 0.3371], ["Si", 0.9949, 0.7482, 0.3388], ["Si", 0.2484, 0.4957, 0.3386], ["Si", 0.5042, 0.2547, 0.34], ["Si", 0.7461, 0.9959, 0.3419], ["Si", 0.5063, 0.7595, 0.3414], ["Si", 0.7461, 0.4964, 0.3422], ["Si", 0.125, 0.125, 0.2968], ["Si", 0.375, 0.375, 0.2968], ["Si", 0.125, 0.625, 0.2968], ["Si", 0.375, 0.875, 0.2968], ["Si", 0.625, 0.125, 0.2968], ["Si", 0.875, 0.375, 0.2968], ["Si", 0.625, 0.625, 0.2968], ["Si", 0.875, 0.875, 0.2968], ["Si", 0.0, 0.0, 0.2544], ["Si", 0.25, 0.25, 0.2544], ["Si", 0.0, 0.5, 0.2544], ["Si", 0.25, 0.75, 0.2544], ["Si", 0.5, 0.0, 0.2544], ["Si", 0.75, 0.25, 0.2544], ["Si", 0.5, 0.5, 0.2544], ["Si", 0.75, 0.75, 0.2544], ["Si", 0.125, 0.375, 0.212], ["Si", 0.375, 0.125, 0.212], ["Si", 0.125, 0.875, 0.212], ["Si", 0.375, 0.625, 0.212], ["Si", 0.625, 0.375, 0.212], ["Si", 0.875, 0.125, 0.212], ["Si", 0.625, 0.875, 0.212], ["Si", 0.875, 0.625, 0.212], ["Si", 0.0, 0.25, 0.1696], ["Si", 0.25, 0.0, 0.1696], ["Si", 0.0, 0.75, 0.1696], ["Si", 0.25, 0.5, 0.1696], ["Si", 0.5, 0.25, 0.1696], ["Si", 0.75, 0.0, 0.1696], ["Si", 0.5, 0.75, 0.1696], ["Si", 0.75, 0.5, 0.1696], ["Si", 0.125, 0.125, 0.1272], ["Si", 0.375, 0.375, 0.1272], ["Si", 0.125, 0.625, 0.1272], ["Si", 0.375, 0.875, 0.1272], ["Si", 0.625, 0.125, 0.1272], ["Si", 0.875, 0.375, 0.1272], ["Si", 0.625, 0.625, 0.1272], ["Si", 0.875, 0.875, 0.1272], ["Si", 0.9922, 0.0113, 0.0805], ["Si", 0.2538, 0.2482, 0.0819], ["Si", 0.0164, 0.487, 0.0882], ["Si", 0.2401, 0.762, 0.0885], ["Si", 0.502, 0.9996, 0.086], ["Si", 0.7454, 0.2536, 0.0828], ["Si", 0.4969, 0.4968, 0.086], ["Si", 0.7622, 0.7365, 0.083], ["Si", 0.1321, 0.3777, 0.0382], ["Si", 0.3881, 0.1271, 0.0401], ["Si", 0.1306, 0.888, 0.0418], ["Si", 0.3648, 0.6307, 0.0525], ["Si", 0.6171, 0.3786, 0.0397], ["Si", 0.8611, 0.1383, 0.0328], ["Si", 0.6339, 0.8763, 0.0458], ["Si", 0.904, 0.5988, 0.0424], ["Si", 0.946, 0.3318, 0.0018], ["Si", 0.2859, 0.981, 0.9992], ["Si", 0.0361, 0.7292, 0.0059], ["Si", 0.246, 0.5346, 0.0026], ["Si", 0.5457, 0.2058, 0.9955], ["Si", 0.698, 0.0182, 0.9938], ["Si", 0.4764, 0.7688, 0.0142], ["Si", 0.717, 0.5161, 0.9919], ["O", 0.1585, 0.0762, 0.8829], ["N", 0.9967, 0.1618, 0.5151], ["Si", 0.8275, 0.4063, 0.7853], ["Si", 0.7455, 0.12, 0.6001], ["Si", 0.1777, 0.6326, 0.5831], ["N", 0.6443, 0.9965, 0.5973], ["O", 0.7422, 0.8771, 0.7044], ["Si", 0.062, 0.3801, 0.5913], ["O", 0.6589, 0.6473, 0.6965], ["Si", 0.9192, 0.2236, 0.6562], ["O", 0.646, 0.1007, 0.9086], ["O", 0.3396, 0.6612, 0.7099], ["O", 0.9532, 0.852, 0.5355], ["Si", 0.3398, 0.0192, 0.678], ["N", 0.9879, 0.4007, 0.7924], ["O", 0.7448, 0.667, 0.9858], ["N", 0.5492, 0.9305, 0.8557], ["O", 0.3246, 0.9776, 0.8103], ["Si", 0.0196, 0.018, 0.7818], ["N", 0.9197, 0.7486, 0.7474], ["Si", 0.0013, 0.7492, 0.794], ["O", 0.2672, 0.0145, 0.9502], ["Si", 0.8191, 0.8743, 0.7471], ["O", 0.4277, 0.8781, 0.5884], ["Si", 0.8046, 0.7766, 0.957], ["Si", 0.2735, 0.3238, 0.7712], ["N", 0.2452, 0.4773, 0.7742], ["N", 0.8652, 0.4733, 0.0058], ["N", 0.3597, 0.4747, 0.9682], ["O", 0.0391, 0.5281, 0.7225], ["O", 0.1013, 0.7603, 0.5933], ["N", 0.4041, 0.1159, 0.8801], ["O", 0.8957, 0.001, 0.7546], ["O", 0.0307, 0.3166, 0.8725], ["O", 0.8483, 0.7154, 0.9131], ["O", 0.5843, 0.2824, 0.8618], ["O", 0.9909, 0.5036, 0.4715], ["Si", 0.5276, 0.1062, 0.6088], ["O", 0.0065, 0.4327, 0.5474], ["Si", 0.0711, 0.3017, 0.8246], ["Si", 0.0849, 0.8743, 0.5595], ["O", 0.9947, 0.0979, 0.8254], ["N", 0.1664, 0.6191, 0.5282], ["Si", 0.6599, 0.2731, 0.6755], ["O", 0.1039, 0.7301, 0.6878], ["O", 0.3642, 0.3868, 0.8906], ["Si", 0.3402, 0.3778, 0.4819], ["O", 0.7694, 0.1782, 0.5548], ["O", 0.3228, 0.6546, 0.5954], ["Si", 0.7481, 0.5296, 0.6963], ["O", 0.1399, 0.2575, 0.5799], ["O", 0.3667, 0.6979, 0.7907], ["O", 0.5776, 0.7232, 0.5821], ["O", 0.4153, 0.3006, 0.5158], ["Si", 0.2563, 0.6067, 0.8044], ["O", 0.8723, 0.6008, 0.6771], ["O", 0.2386, 0.8479, 0.7455], ["N", 0.3849, 0.0484, 0.7294], ["O", 0.4204, 0.4942, 0.4666], ["O", 0.5203, 0.7997, 0.7338], ["Si", 0.887, 0.8942, 0.4926], ["O", 0.9989, 0.899, 0.8842], ["O", 0.0132, 0.1845, 0.6916], ["O", 0.3849, 0.8711, 0.9953], ["O", 0.1363, 0.1195, 0.4322], ["N", 0.109, 0.6431, 0.7927], ["Si", 0.6564, 0.8428, 0.8286], ["O", 0.1995, 0.4047, 0.4935], ["O", 0.4641, 0.6011, 0.903], ["Si", 0.7147, 0.3356, 0.8463], ["O", 0.2777, 0.7667, 0.4587], ["O", 0.9132, 0.7197, 0.8339], ["Si", 0.2757, 0.9835, 0.7623], ["Si", 0.2424, 0.7748, 0.7013], ["O", 0.5212, 0.1032, 0.7957], ["Si", 0.8476, 0.1522, 0.512], ["Si", 0.3935, 0.5172, 0.8695], ["Si", 0.2572, 0.7365, 0.5072], ["O", 0.7893, 0.2698, 0.8066], ["N", 0.6225, 0.6294, 0.44], ["N", 0.7144, 0.9108, 0.9492], ["Si", 0.5963, 0.5635, 0.8086], ["O", 0.8035, 0.2524, 0.6857], ["O", 0.1363, 0.5057, 0.6065], ["Si", 0.0883, 0.4916, 0.5102], ["O", 0.1976, 0.859, 0.5265], ["Si", 0.8879, 0.8028, 0.8744], ["Si", 0.0184, 0.0432, 0.8738], ["Si", 0.9823, 0.6575, 0.7064], ["Si", 0.1457, 0.163, 0.7108], ["O", 0.7991, 0.0121, 0.4974], ["Si", 0.5318, 0.1934, 0.8987], ["O", 0.055, 0.886, 0.8021], ["O", 0.7757, 0.2376, 0.4754], ["N", 0.4915, 0.2555, 0.9463], ["O", 0.2697, 0.584, 0.8542], ["O", 0.9954, 0.9252, 0.4589], ["Si", 0.4892, 0.5617, 0.9503], ["O", 0.9246, 0.1225, 0.9026], ["O", 0.544, 0.5735, 0.7607], ["O", 0.3004, 0.8762, 0.6698], ["O", 0.4648, 0.0783, 0.4822], ["O", 0.5657, 0.8323, 0.6541], ["N", 0.7209, 0.474, 0.8195], ["Si", 0.6231, 0.7897, 0.6969], ["O", 0.9648, 0.3402, 0.6277], ["O", 0.128, 0.6243, 0.4227], ["Si", 0.1141, 0.141, 0.5466], ["N", 0.2077, 0.2598, 0.8129], ["O", 0.1427, 0.6365, 0.9842], ["Si", 0.3582, 0.3415, 0.9386], ["N", 0.6342, 0.21, 0.627], ["O", 0.3299, 0.2853, 0.4426], ["O", 0.794, 0.466, 0.7405], ["N", 0.7641, 0.8891, 0.8645], ["O", 0.2043, 0.2902, 0.7265], ["O", 0.7973, 0.3305, 0.8889], ["O", 0.8051, 0.784, 0.4721], ["O", 0.7163, 0.8686, 0.7835], ["O", 0.6173, 0.6997, 0.8278], ["Si", 0.572, 0.8614, 0.605], ["O", 0.2191, 0.1029, 0.672], ["Si", 0.4424, 0.6779, 0.7473], ["Si", 0.2728, 0.1119, 0.9116], ["O", 0.3984, 0.7205, 0.523], ["O", 0.44, 0.0673, 0.6461], ["Si", 0.9249, 0.2722, 0.9047], ["O", 0.6613, 0.4252, 0.6746], ["O", 0.2473, 0.2424, 0.9376], ["O", 0.9378, 0.8103, 0.9778], ["O", 0.4556, 0.1303, 0.5663], ["O", 0.2489, 0.1244, 0.5223], ["Si", 0.6632, 0.9564, 0.8976], ["Si", 0.4456, 0.0329, 0.8344], ["N", 0.1401, 0.0648, 0.7532], ["O", 0.4159, 0.2887, 0.763], ["O", 0.6225, 0.4897, 0.9526], ["O", 0.4826, 0.4946, 0.8311], ["Si", 0.4823, 0.1614, 0.7495], ["O", 0.51, 0.689, 0.9733], ["O", 0.8742, 0.1122, 0.6256], ["Si", 0.0904, 0.5025, 0.7681], ["Si", 0.4284, 0.7352, 0.5718], ["Si", 0.394, 0.1523, 0.5216], ["O", 0.0984, 0.0137, 0.5759], ["O", 0.5821, 0.2066, 0.7139], ["O", 0.956, 0.3138, 0.9513]]}, "definitions": "The barrier for holes is the channel's valence edge less the insulator's, and that for electrons is the insulator's conduction edge less the channel's. By our own rule, the glass's valence edge passes over one filled level for every 20 anions, which in oxides usually puts it 0.2 to 0.7 eV under the highest, and with nitrogen can put it further. Its conduction edge passes over up to as many empty levels that are spread over fewer than ten atoms.", "notes_on_the_results": {"why_null": "Most of this design's stacks have no gap, so charge can cross their interfaces and pin the line-up. The mean barriers are left null, as are those of each stack with no gap."}, "run_times": ["r²SCAN and HSE06 on the channel's crystal in our DFT code (8 atoms): 26 s on 16 vCPUs (Intel Xeon).", "melt, quench and vibrations of the glass with PET-MAD, 6 runs (121 atoms): 1,526 to 1,768 s each on 4 vCPUs (Intel Xeon).", "r²SCAN relaxation of the glass in our DFT code, 6 runs (121 atoms): 119 to 493 s each on 16 vCPUs (AMD EPYC, Intel Xeon).", "levels of the glass in our DFT code, once with HSE06 and twice with dielectric-dependent PBE0, 6 runs (121 atoms): 172 to 542 s each on 16 vCPUs (AMD EPYC, Intel Xeon).", "melt and quench of the insulator on the channel with PET-MAD, 10 runs (235 atoms): 713 to 1,430 s each on 16 vCPUs (AMD EPYC, Intel Xeon).", "r²SCAN relaxation of the stack in our DFT code, 10 runs (235 atoms): 119 to 239 s each on 16 vCPUs (AMD EPYC, Intel Xeon)."]}